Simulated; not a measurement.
{"what": "The passage of one Sb atom through graphene with a four-atom hole (one C and its three neighbours).", "series": ["Metals through graphene with a four-atom hole (one C and its three neighbours) (the metal changes)", "Sb through openings in graphene (the opening changes)"], "method": "Plane-wave PAW DFT in our DFT code, with a smooth cutoff about 390 eV, Gaussian smearing of 0.05 eV, a dipole correction and a search for lower electronic states at each minimum and top. Structures, and every value that names no other method, are from r²SCAN+rVV10 on a shifted 2×2 k-mesh, at its own lattice constant. The values of HSE06+rVV10, rev-vdW-DF2, RPBE are single points at those structures, and not their own minima or saddles. HSE06's rVV10 has our DFT code's own fitted damping. RPBE has no dispersion. Each value under energies includes the change that r²SCAN+rVV10 gave on a shifted 4×4 k-mesh. The periodic cell is neutral, with one guest, and the sheet free-standing, with no substrate, metal film or field. Energies are static, with no zero-point or thermal terms, and with collinear spin and no spin–orbit coupling.", "search": "The learned potential PET-MAD-S 1.6 proposed the structures: it dropped the atom on up to ten spots of each face (or of one, where they're alike) and put it at 16 random places in the sheet, all within 3.0 Å of the defect's middle, and relaxed 5 ways through, of which 1 had its minima relaxed in DFT. The minima and tops given here were then relaxed in r²SCAN+rVV10, with every atom free and the cell fixed, the tops by a climbing elastic band. The atom was also dropped into the widest channel in r²SCAN+rVV10 itself. The path is the lowest over all those hops, which may be joined through copies by symmetry. Hops that looked far lower than the highest weren't climbed. No path was tried on which the atom stays behind in place of one of the sheet's, so a lower route may exist.", "lab_check": "The barriers are unchecked, as we found no measured one for a metal's passage through a known opening. Against related measurements, mostly on supported sheets or bulk crystals, r²SCAN+rVV10 missed two of our marks. Taking a top under the free atom's energy plus 0.3 eV as passable, it gave 4 of 5 reported outcomes (3 of them inferred with DFT's help), but not the only one that was blocked, Au at bilayer silica. For K on graphene it gave a binding 46% (0.46 eV) stronger, and a height just over 7% lower, than those on graphite, against marks of 25% and 7%. It met our marks on 6 bond lengths in graphene's holes (1.2% off on average; 4 are EXAFS fits of N-doped carbon powders) and on adatoms' sites and magnetism (5 of 6 right, but not Co's site).", "known_errors": "The search can miss a lower path or minimum. A second one, with other random starts and twice the effort, moved 5 of 58 random cases' barriers by over 0.1 eV: one down by 0.4 eV (53%), and four up by 8 to 14%. Another learned potential led DFT to a barrier over 0.1 eV lower in 2 of 27 (by 4 to 5%), and to such a deeper minimum in 1 of 28 (by 7% of its binding). Cells about twice as large moved 10 barriers by 0.05 eV on average (1.5% of their mean, but 45% of the smallest), and their binding energies by up to 7%, though the cases that depend most on the k-mesh weren't among them. In 4 cases VASP, on the same structures, differed by up to 0.02 eV in the barrier (at most 8%) and up to 0.13 eV in the binding energy (29% of that one).", "definitions": "A minimum counts if the guest has pulled none of the sheet's atoms from its place and lies within 3.8 Å of the defect's axis, or else only where no other was found. A landing is the lowest such one that an atom dropped from that side relaxed into, which can lie within the sheet, or at which the proposed paths stopped at over 0.5 Å from the middle on that side, if the way from there has the same top. A barrier is the path's top over that landing, so it leaves out the energy to get away again afterwards. The binding energy is the free atom's and the empty sheet's, less that of the deepest minimum that counts, which needn't lie on the path. A height is over the sheet's middle plane, as that lies about the atom. The solid metal is rhombohedral Sb.", "empty_sheet": {"cell": "C68", "unstrained_lattice_constant_A": 2.455, "faces_are_alike": true, "widest_straight_channel_radius_to_the_nuclei_A": 2.25, "buckling_A": 0.0, "cell_moment_muB": {"r²SCAN+rVV10": 1.0, "HSE06+rVV10": 1.0, "rev-vdW-DF2": 0.0, "RPBE": 0.0}, "about_the_moments": "On the finer k-mesh r²SCAN+rVV10 gives the cell 1.23 μB, so these moments, and the splitting of any levels, come partly from the coarser one.", "work_function_of_the_upper_face_eV": 4.83, "about": "This is the lowest form that was found from starts near the plain cut. One whose atoms have hopped to other sites could be lower.", "largest_move_as_the_opening_relaxed_A": 0.43}, "free_atom_moment_muB": {"r²SCAN+rVV10": 3.0, "HSE06+rVV10": 3.0, "rev-vdW-DF2": 3.0, "RPBE": 3.0}, "outcome": "In r²SCAN+rVV10 the opening holds the atom 2.2 eV more tightly than the perfect sheet does, so getting away costs more than passing.", "energies": {"barrier_from_above_eV": {"r²SCAN+rVV10": 1.89, "HSE06+rVV10": 1.7, "rev-vdW-DF2": 2.05, "RPBE": 2.36}, "binding_energy_eV": {"r²SCAN+rVV10": 2.34, "HSE06+rVV10": 2.55, "rev-vdW-DF2": 2.3, "RPBE": 1.26}, "top_over_the_free_atom_eV": {"r²SCAN+rVV10": -0.45, "HSE06+rVV10": -0.85, "rev-vdW-DF2": -0.25, "RPBE": 1.1}, "deepest_minimum_over_the_solid_metal_eV": {"r²SCAN+rVV10": 0.45}, "top_over_the_solid_metal_eV": {"r²SCAN+rVV10": 2.34}, "deepest_minimum_over_an_adatom_on_the_perfect_sheet_eV": {"r²SCAN+rVV10": -2.18, "HSE06+rVV10": -2.36, "rev-vdW-DF2": -2.12, "RPBE": -1.35}, "top_over_an_adatom_on_the_perfect_sheet_eV": {"r²SCAN+rVV10": -0.29, "HSE06+rVV10": -0.65, "rev-vdW-DF2": -0.07, "RPBE": 1.02}}, "agreement": {"barrier_from_above": "The 4 functionals span 0.66 eV (35% of r²SCAN+rVV10's value), and agree on the sign.", "binding_energy": "The 4 functionals span 1.29 eV (55% of r²SCAN+rVV10's value), and agree on the sign.", "top_over_the_free_atom": "The 4 functionals span 1.95 eV (433% of r²SCAN+rVV10's value), and differ in sign."}, "rates": {"about": "log₁₀ of the passages a second of an atom at the upper landing, by Arrhenius's law with an assumed, and not calculated, attempt frequency of 10¹³ per second. It leaves out getting away on the far side, and the atom's leaving by easier ways.", "at_100_C": {"r²SCAN+rVV10": -12.5, "HSE06+rVV10": -10.0, "rev-vdW-DF2": -14.7, "RPBE": -18.9, "spread_in_decades": 8.9}, "at_400_C": {"r²SCAN+rVV10": -1.2, "HSE06+rVV10": 0.3, "rev-vdW-DF2": -2.3, "RPBE": -4.7, "spread_in_decades": 4.9}}, "landing_from_above": {"height_A": 1.4, "nearest_neighbours_A": {"C": [2.06, 2.07]}, "guest_hirshfeld_moment_muB": 0.0, "guest_bader_charge_e": 0.99, "sheet_bonds_opened": ["C–C from 1.74 to 2.69 Å"], "largest_move_of_a_sheet_atom_A": 0.69, "cell_moment_muB": {"r²SCAN+rVV10": 0.0, "HSE06+rVV10": 0.0, "rev-vdW-DF2": 0.0, "RPBE": 0.0}, "work_function_of_the_upper_face_eV": 4.65}, "top_of_the_path": {"height_A": -0.0, "nearest_neighbours_A": {"C": [1.97, 1.97]}, "guest_hirshfeld_moment_muB": 0.0, "guest_bader_charge_e": 1.19, "sheet_bonds_opened": ["C–C from 1.74 to 2.75 Å"], "largest_move_of_a_sheet_atom_A": 0.5, "cell_moment_muB": {"r²SCAN+rVV10": 0.0, "HSE06+rVV10": 0.0, "rev-vdW-DF2": 0.0, "RPBE": 0.0}, "about_the_moments": "On the finer k-mesh r²SCAN+rVV10 gives the cell 0.5 μB, so these moments, and the splitting of any levels, come partly from the coarser one.", "work_function_of_the_upper_face_eV": 4.69, "energy_of_bending_the_sheet_alone_eV": 2.46}, "path": {"about": "From above to below, in r²SCAN+rVV10, without the finer mesh. Energies count from the landing from above, and the images' include the smearing's entropy.", "steps": [{"minimum_eV": 0.0, "height_A": 1.4, "nearest_neighbours_A": {"C": [2.06, 2.07]}}, {"hop": "climbed", "top_eV": 1.86, "images_height_A": [1.4, 1.31, 0.87, -0.0, -1.09, -1.4], "images_eV": [0.01, 0.11, 0.67, 1.86, 0.34, 0.0], "images_cell_moment_muB": [0, 0, 0, 0, 0, 0]}, {"minimum_eV": 0.0, "height_A": -1.4, "nearest_neighbours_A": {"C": [2.06, 2.07]}}], "crosses_this_far_from_the_axis_A": 0.7}, "structures": {"about": "Cartesian positions in Å, from r²SCAN+rVV10, of the guest and of 24 of the sheet's atoms about its way.", "cell": [[14.728, 0.0, 0.0], [-7.364, 12.755, 0.0], [0.0, 0.0, 14.0]], "empty": ["C -0.87 2.08 0.00", "C -2.41 4.20 0.00", "C -1.16 3.49 0.00", "C 1.37 -1.79 0.00", "C 2.44 -2.75 0.00", "C 2.23 -0.29 0.00", "C 3.61 -0.74 0.00", "C 0.87 2.08 0.00", "C 2.08 1.20 0.00", "C 0.00 4.28 0.00", "C 1.16 3.49 0.00", "C 3.71 -2.14 0.00", "C 3.50 2.02 0.00", "C 2.41 4.20 0.00", "C -3.61 -0.74 0.00", "C -3.71 -2.14 0.00", "C -2.44 -2.76 0.00", "C -2.24 -0.28 0.00", "C -3.50 2.02 0.00", "C -2.09 1.21 0.00", "C -3.61 3.47 0.00", "C 0.00 -4.04 0.00", "C -1.37 -1.79 0.00", "C 0.00 -2.41 0.00"], "landing_from_above": ["Sb 0.01 0.93 1.58", "C -1.34 2.06 0.51", "C -2.46 4.21 0.09", "C -1.25 3.47 0.30", "C 1.38 -1.79 0.00", "C 2.47 -2.74 -0.01", "C 2.40 -0.22 0.02", "C 3.70 -0.75 -0.05", "C 1.35 2.06 0.49", "C 2.44 1.26 0.10", "C 0.00 4.17 0.31", "C 1.25 3.47 0.29", "C 3.74 -2.16 -0.04", "C 3.67 2.05 -0.07", "C 2.46 4.21 0.08", "C -3.70 -0.75 -0.04", "C -3.74 -2.16 -0.04", "C -2.46 -2.74 -0.01", "C -2.41 -0.21 0.04", "C -3.68 2.05 -0.05", "C -2.44 1.27 0.12", "C -3.68 3.50 -0.01", "C 0.00 -4.01 -0.02", "C -1.38 -1.81 0.01", "C 0.00 -2.40 0.00"], "top_of_the_path": ["Sb -0.01 0.67 0.01", "C -1.38 2.09 0.01", "C -2.49 4.23 0.00", "C -1.27 3.49 0.01", "C 1.42 -1.83 0.01", "C 2.50 -2.75 0.01", "C 2.49 -0.22 0.01", "C 3.75 -0.77 0.00", "C 1.37 2.08 0.02", "C 2.53 1.28 0.02", "C 0.00 4.17 0.01", "C 1.27 3.48 0.02", "C 3.77 -2.17 0.00", "C 3.73 2.05 0.01", "C 2.48 4.22 0.02", "C -3.75 -0.76 -0.01", "C -3.76 -2.17 -0.01", "C -2.48 -2.76 0.00", "C -2.52 -0.18 -0.01", "C -3.75 2.07 -0.01", "C -2.55 1.31 0.00", "C -3.71 3.52 0.00", "C 0.00 -4.02 0.00", "C -1.38 -1.87 0.00", "C 0.01 -2.42 0.01"]}, "run_times": ["relaxation with r²SCAN+rVV10 in our DFT code (2 atoms): 4 s on 8 vCPUs (AMD EPYC).", "starting structures, relaxed by the learned potential PET-MAD-S 1.6 (68 atoms): 57 s on 4 vCPUs (AMD EPYC).", "r²SCAN+rVV10 relaxations in our DFT code, with searches for lower electronic states, 21 runs (68 to 69 atoms): 73 to 628 s each on 16 vCPUs (AMD EPYC, Intel Xeon).", "a search for resting places and paths, by the learned potential PET-MAD-S 1.6 (69 atoms): 559 s on 8 vCPUs (AMD EPYC).", "r²SCAN+rVV10 climbing elastic band in our DFT code, with a search for lower electronic states at its top (69 atoms): 221 s on 16 vCPUs (AMD EPYC).", "single points in our DFT code, with searches for lower electronic states, by r²SCAN+rVV10, rev-vdW-DF2, RPBE, 4 runs (1 to 69 atoms): 74 to 533 s each on 16 vCPUs (AMD EPYC).", "HSE06+rVV10 single point in our DFT code, started from r²SCAN+rVV10's, with searches for lower electronic states, 4 runs (1 to 69 atoms): 20 to 44 s each on one H200.", "single points in our DFT code, with searches for lower electronic states, by r²SCAN+rVV10 (68 atoms): 79 s on 16 vCPUs (AMD EPYC).", "r²SCAN+rVV10 relaxation of the solid metal in our DFT code (2 atoms): 18 s on 8 vCPUs (Intel Xeon)."]}